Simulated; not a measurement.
{"formula": "YbFe4P12", "space_group": "Im-3", "property": "orbital make-up of the electronic states", "method": {"name": "r²SCAN, with Löwdin's projections of the states", "program": "our DFT code", "known_error": "In our tests on 61 crystals, our DFT code and VASP agreed within 0.05 eV on a centre and 1 point on a share nine times in ten, but another choice of orbitals often changes a share by 10 to 60% of itself, and typically moves a centre by 0.1 eV, or by 0.3 for an early metal's d and 0.7 for a metal's p."}, "notes": ["Our DFT code projects the states on free atoms' orbitals, made orthogonal by Löwdin's method, and our own script averages over energy, so counts and shares are approximate.", "A shell's centre is the mean energy of the middle 80% of its filled states, over all its element's atoms, and its marks are the means around their 10% and 90% points. Its count includes its share of the bonds, so a formally empty shell has one too.", "Energies are from the Fermi level, and states are counted down to −12 eV, or −17 for Yb 5d and P 3p. A shell may have gaps between its marks, so its centre is a mean and needn't be a level. Weight in a distant band can pull a mark far out, and the centre too.", "Densities of states are of both spins, and are converged to about 5%, except beside narrow peaks and in dips. Those at the Fermi level are averaged over about 0.1 eV, so beside a steep edge they take in its tail.", "The rest of the states lies in shells that aren't named, such as most elements' outer s, or in no orbital, as between the atoms. Most metals' empty p shells aren't projected on, so their neighbours' counts and shares take in part of that weight.", "The d shell of Yb is wide enough to take in part of the neighbours' states, so its weight in the filled states and at the Fermi level can be too high.", "These states are calculated without spin–orbit coupling, which would split Yb 4f.", "The remaining notes are on the crystal's structure and ground state.", "r²SCAN binds trivalent Yb too weakly, by about 0.6 eV for each Yb atom beyond its usual error, and divalent YbCl₂ by 0.4, in our tests against measurement. It also puts Yb's filled 4f levels too high, which narrows the gap of a compound of divalent Yb or closes it. r²SCAN puts the magnetic metals Cr, Fe and Co too low in energy beside many of their compounds, so one that has been made can seem unstable, most of all where that element is among its competing phases."], "caution": "The crystal's structure or ground state is in some doubt; see the notes after the results.", "values": {"filled_shells": {"Yb 5d": {"electrons_per_atom": 2.3, "centre_eV": null, "lower_mark_eV": null, "upper_mark_eV": -1.0}, "Yb 4f": {"electrons_per_atom": 13.6, "centre_eV": -0.89, "lower_mark_eV": -1.3, "upper_mark_eV": -0.5}, "Fe 3d": {"electrons_per_atom": 7.1, "centre_eV": -1.58, "lower_mark_eV": -4.3, "upper_mark_eV": -0.5}, "P 3p": {"electrons_per_atom": 3.4, "centre_eV": -4.01, "lower_mark_eV": -9.2, "upper_mark_eV": -1.1}}, "states_at_the_fermi_level_per_eV_per_atom": 0.32, "mean_states_per_eV_per_atom_in_ranges_from_the_fermi_level": {"−1.5 to 0 eV": 1.45, "−0.3 to 0 eV": 0.49, "0 to 0.3 eV": 0.29, "0 to 1.5 eV": 0.09}, "shares_at_the_fermi_level_percent": {"Fe 3d": 58, "P 3p": 24, "Yb 4f": 11, "Yb 5d": 1, "the rest": 6}, "states_at_the_fermi_level_per_eV_per_atom_of_its_element": {"Yb 5d": 0.063, "Yb 4f": 0.58, "Fe 3d": 0.8, "P 3p": 0.11}}, "structure": {"cell": {"a": 7.761}, "sites": [["Yb", "2a", 0, 0, 0], ["Fe", "8c", 0.25, 0.25, 0.25], ["P", "24g", 0, 0.149, 0.3518]], "relaxed_in": "r²SCAN", "starting_structure": "a calculated one from the Materials Project"}, "ground_state": {"method": "r²SCAN", "program": "our DFT code", "energy_above_hull_meV_per_atom": 3, "magnetic_order": "ferromagnetic"}, "notes_on_the_results": {"notes": ["Part of Yb 5d lies far down, among the s bands, which pull its lower mark down to −13.2 eV, and can pull its centre too, which comes out at −5.94 eV, so neither is given as a value.", "Within 1.5 eV of the Fermi level the density of states, per eV and atom and averaged over about 0.1 eV, is highest (2.99) at −0.95 eV. It stays above half of that from −1.13 to −0.48 eV. Within 1.5 eV of the Fermi level it is lowest (0.003) at +1.15 eV.", "The remaining notes are on the crystal's structure and ground state.", "DFT often gives a metal weak moments that the real one lacks, so this one's may not be real."]}, "run_times": {"this_property": ["Our DFT code, r²SCAN single point with density of states (17 atoms, 7×7×7 k-mesh, 12×12×12 k-mesh for the density of states, spin-polarised): 63 s on 16 vCPUs (AMD EPYC)."]}}